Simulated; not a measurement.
{"property": "adsorption energy", "adsorbate": "In(acac)3", "adsorbate_name": "tris(acetylacetonato)indium", "adsorbate_formula": "C15H21InO6", "surface": "bare bixbyite In₂O₃(111)", "series": ["Adsorption of compounds of In on bare bixbyite In₂O₃(111), changing the ligands", "Adsorption of In(acac)3 on bare oxides, changing the oxide", "Adsorption of In(acac)3 on bixbyite In₂O₃(111), changing how the surface is ended"], "definition": "The energy of the slab with one adsorbate, less those of the relaxed clean slab and the free adsorbate, so that a negative one means binding. It has no zero-point, thermal or spin–orbit term.", "method": "Plane-wave PAW DFT, with a dipole correction and Gaussian smearing of 0.01 eV, extrapolated to none. r²SCAN+rVV10 relaxed the slabs at a cutoff of 570 eV with the Γ point. rev-vdW-DF2, RPBE-D3, HSE06-D3 and ωB97M-V are self-consistent single points on those structures, at 510 eV (570 for ωB97M-V). D3 is the dftd3 library's, with zero damping for RPBE and Becke–Johnson damping for HSE06. The free adsorbate is in a box, at Γ, relaxed from a conformer that the learned potential OrbMol chose. The DFT code's cutoffs are the middle of a smooth edge, and its single points have its search for lower electronic states. The slab's runs have no spin, and that with the adsorbate was tested for a magnetic state.", "slab": "The slab was cut from the bulk crystal, with 3 trilayers, of which the lowest is held. Its back is bare and relaxed. Its cell has 72 O and 48 In, and one adsorbate on one side, which is 0.56 per nm².", "search": "The learned potential PET-MAD with D3 and another learned potential proposed poses from 240 starts and 64 further moves. DFT took a few steps in 10 trials, and went on to relax 4. The search was for the whole molecule, and didn't look for its reactions, whose products may lie much lower. Starts were put in contact, so a barrier may lie between the gas and a structure here.", "known_errors": "Against 25 measured energies of small molecules on bare MgO, TiO₂ and ZnO, r²SCAN+rVV10 passed our check. It missed them by 0.12 eV on average (20% of their mean), always binding too strongly, and changes between like cases by 0.08 eV (23%). The other methods' errors in the energies were 9% in rev-vdW-DF2, 17% in RPBE-D3, 24% in HSE06-D3 and 19% in ωB97M-V. None of those adsorbates had In, so this case counts as unchecked. In 76 adsorptions of molecules on silicon and, less often, its oxide and nitride, mostly weak ones, the mean differences from our values corrected to CCSD(T) were 8% (0.05 eV) for r²SCAN+rVV10, 10% for rev-vdW-DF2, 12% for ωB97M-V, 15% for RPBE-D3 and 17% for HSE06-D3. In 70 random cases, two searches that were at least as thorough as this one differed by over 0.05 eV in five (by up to 1.2 eV, or about 50%), and in a sixth only one of them found a minimum with the molecule whole. So a lower structure is missed in a few per cent or more. In 25 cases, 1.3 to 2 times the area moved the energy by 0.02 eV on average (1%), and 0.19 at most. In 27 cases on nine crystalline faces, a slab half as thick again moved it by 0.01 eV on average (1%) and 0.08 at most, but on rutile TiO₂(110) the thickness moved it by up to 0.3 eV (12%).", "doubts": ["Some of these results are doubtful; see the notes after them."], "adsorption_energy_eV": {"r²SCAN+rVV10": -3.31, "rev-vdW-DF2": -2.54, "RPBE-D3": -2.3, "HSE06-D3": -3.33, "ωB97M-V": -3.51}, "agreement": "The 5 functionals agree on the sign. They span 1.21 eV, or 37% of r²SCAN+rVV10's value.", "in_r²SCAN+rVV10": {"geometry": {"about": "A bond here is a distance within 0.4 Å of the sum of two covalent radii, or 0.3 Å with H.", "binding": "Its In is bonded to 1 O of the surface; 3 of its O are each bonded to 1 In of the surface. Within the adsorbate 1 In–O bond opened.", "bonds_to_the_surface": {"adsorbate In (which had bonds to 6 O) to surface O (which had bonds to 3 In)": {"ang": [2.12], "bond_index_ICOBI": [0.46]}, "adsorbate O (which had bonds to 1 C and 1 In) to surface In (which had bonds to 5 O)": {"ang": [2.27, 2.27, 2.45], "bond_index_ICOBI": [0.29, 0.28, 0.22]}}, "height_of_its_lowest_O_over_the_outermost_O_ang": 0.63, "its_most_changed_bonds_free_and_adsorbed_ang": {"In–O": [[2.14, 3.562], [2.138, 2.245], [2.142, 2.233], [2.138, 2.108]], "C–O": [[1.271, 1.31], [1.271, 1.253], [1.271, 1.288], [1.271, 1.282]], "C–C": [[1.401, 1.375], [1.401, 1.426], [1.503, 1.493], [1.401, 1.394]]}, "largest_move_in_the_slab_but_for_H_ang": {"O": 0.16}, "shortest_distance_to_its_periodic_images_ang": 4.32}, "parts_of_the_energy_eV": {"straining_the_slab": 0.58, "straining_the_adsorbate": 2.3, "between_its_periodic_images_without_the_slab": -0.01, "joining_the_two_in_those_shapes": -6.18}, "rVV10's_term_within_the_whole_eV": -1.31, "bader_charges_e": {"net_on_the_adsorbate's_atoms": -0.04, "at_its_closest_bonds_before_and_after": {"adsorbate In (which had bonds to 6 O)": [2.09, 2.05], "surface O (which had bonds to 3 In)": [-1.23, -1.28], "adsorbate O (which had bonds to 1 C and 1 In)": [-1.23, -1.23], "surface In (which had bonds to 5 O)": [1.89, 1.96]}}, "dipole_of_the_free_adsorbate_debye": 0.27, "shift_of_the_vacuum_level_on_adsorption_eV": -1.15, "other_relaxed_structures": [{"binding": "Its In is bonded to 1 O of the surface; 2 of its O are each bonded to 1 In of the surface. Within the adsorbate 1 In–O bond opened.", "closest_bonds": ["adsorbate In (which had bonds to 6 O) to surface O (which had bonds to 3 In), 2.09 Å", "adsorbate O (which had bonds to 1 C and 1 In) to surface In (which had bonds to 5 O), 2.19 Å"], "energy_from_the_same_zero_eV": -3.2}, {"binding": "1 of its C is bonded to 1 O of the surface; 3 of its O are each bonded to 1 In of the surface; its In is bonded to 1 O of the surface; 1 of its C is bonded to 1 In of the surface.", "closest_bonds": ["adsorbate C (which had bonds to 2 C and 1 O) to surface O (which had bonds to 3 In), 1.49 Å", "adsorbate O (which had bonds to 1 C and 1 In) to surface In (which had bonds to 5 O), 2.15 Å"], "energy_from_the_same_zero_eV": -2.87}], "structure": {"about": "In Å, from the slab's nearest atom, with z along the outward normal.", "cell_ang": [[14.324, 0.0, 0.0], [-7.162, 12.405, 0.0], [0.0, 0.0, 32.0]], "adsorbate": ["In 0.21 0.24 2.10", "C 0.14 2.47 5.92", "C -0.23 2.12 4.51", "O 0.50 1.24 3.96", "C -1.31 2.78 3.91", "C -1.78 2.65 2.60", "C -2.89 3.54 2.18", "O -1.31 1.84 1.72", "H 0.06 1.57 6.54", "H -0.48 3.25 6.34", "H 1.19 2.77 5.95", "H -1.83 3.51 4.52", "H -3.61 3.01 1.55", "H -3.43 3.98 3.02", "H -2.48 4.39 1.62", "C 5.38 -0.61 2.51", "C 4.20 0.11 1.92", "O 3.53 -0.43 1.00", "C 3.91 1.43 2.37", "C 2.78 2.14 2.04", "C 2.60 3.55 2.49", "O 1.78 1.66 1.34", "H 5.42 -1.64 2.17", "H 6.30 -0.09 2.22", "H 5.32 -0.58 3.60", "H 4.63 1.90 3.02", "H 3.45 3.93 3.05", "H 2.43 4.19 1.61", "H 1.69 3.63 3.09", "C 2.37 -3.38 3.27", "C 1.22 -2.47 2.96", "O 1.52 -1.23 2.85", "C -0.07 -3.00 2.92", "C -1.26 -2.29 2.83", "C -2.56 -3.03 2.96", "O -1.38 -1.01 2.72", "H 2.56 -3.35 4.35", "H 2.16 -4.41 2.99", "H 3.26 -3.03 2.75", "H -0.15 -4.08 2.98", "H -2.46 -4.08 2.67", "H -3.34 -2.54 2.37", "H -2.89 -3.00 4.00"], "nearest_atoms_of_the_slab": ["O 0.00 0.00 0.00", "In 3.75 -2.13 -0.49", "In 1.72 1.11 -0.86", "O -5.46 3.39 0.01", "In -1.67 1.24 -0.63", "O 5.62 -3.09 0.08", "O -3.51 6.41 0.38", "In -3.76 4.57 -0.63", "O 7.47 0.36 -0.07", "O 1.96 -2.96 0.35", "O 2.32 5.31 -0.94", "O 2.25 -0.90 -1.48", "O -3.20 2.58 -1.24", "O 5.23 -0.73 -1.30", "O -1.46 -2.66 -0.05", "In -3.42 -2.04 -0.50", "In -5.04 1.40 -0.51", "In 4.07 4.16 -0.98", "O 0.06 2.61 -1.03", "O 3.58 2.04 -1.13", "O 0.18 -5.87 0.39", "In 7.12 -1.73 -0.51", "O -5.39 -2.78 -0.07", "O -1.87 5.16 -1.47", "In 5.66 1.31 -0.77", "O -3.41 0.06 -0.10", "In 0.20 4.71 -0.95", "In 1.96 -4.93 -0.45"]}}, "orbital_levels_from_the_vacuum_eV": {"about": "A thin slab's edges differ from a thick crystal's, and may be those of either face. An empty level within 1.2 eV of the vacuum is left out.", "r²SCAN+rVV10": {"clean_slab_over_the_whole_zone": {"highest_filled": -6.5, "lowest_empty": -5.09}, "free_adsorbate": {"highest_filled": -5.69, "lowest_empty": -1.92}, "with_the_adsorbate_on_the_mesh": {"highest_filled": -5.19, "lowest_empty": -3.9, "shares_of_those_on_the_adsorbate": [0.65, 0.04]}}, "HSE06": {"clean_slab_over_the_whole_zone": {"highest_filled": -7.18, "lowest_empty": -4.79}, "free_adsorbate": {"highest_filled": -6.17, "lowest_empty": -1.58}, "with_the_adsorbate_on_the_mesh": {"highest_filled": -5.69, "lowest_empty": -3.62, "shares_of_those_on_the_adsorbate": [0.82, 0.03]}}}, "notes_on_the_results": {"doubts": ["It counts as whole, but has 1 In–O bond stretched by over 18%, and so has gone part of the way to a reaction."]}, "runs_below": "They are those on the slab with its adsorbate, and any that ran out of memory. The references' had like inputs, and are left out with their warnings. The first steps were stopped after six on purpose, which the DFT code can call a failure.", "run_times": ["relaxations with a learned potential, and not DFT (163 atoms): 88 s on one shared H100.", "search for poses with the learned potential PET-MAD-S 1.6.0 and D3 (163 atoms): 3,726 s on 16 vCPUs (AMD EPYC).", "r²SCAN+rVV10 first steps from several poses in the DFT code, 3 runs (163 atoms): 539 to 647 s each on 8 vCPUs (AMD EPYC, Intel Xeon).", "r²SCAN+rVV10 relaxation, 4 runs (163 atoms): 283 to 1,716 s each on 8 vCPUs (AMD EPYC, Intel Xeon).", "r²SCAN+rVV10 single point, 3 runs (163 atoms): 247 to 455 s each on 16 vCPUs (Intel Xeon).", "run in the DFT code that needed more memory, 2 runs: 38 to 333 s each on 8 vCPUs (AMD EPYC).", "rev-vdW-DF2 and RPBE single points (163 atoms): 97 s on 8 vCPUs (AMD EPYC).", "HSE06 single point (163 atoms): 766 s on 8 vCPUs (AMD EPYC).", "ωB97M-V single point (163 atoms): 1,533 s on 16 vCPUs (Intel Xeon)."]}